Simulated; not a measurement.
{"formula": "RbSiTe3", "space_group": "P-1", "property": "relaxed structure and formation energy", "method": {"name": "r²SCAN+rVV10", "program": "dft"}, "notes": ["A learned potential took the relaxation's first steps, and DFT finished it. No distortion of lower symmetry was looked for, except any that an order of spins or orbitals brings, so the crystal may be unstable against one.", "The values with spin–orbit coupling rest on a further run, with no atom moved. All the others leave it out.", "The hull is built from a list of measured and predicted phases of these elements, in the same method. Most of those were relaxed by a learned potential and then loosely by DFT, which in a few left the potential's cell as it was.", "A label such as Te1 counts that element's sites, in the structure's order.", "The formation energy is relative to bcc Rb, diamond Si and trigonal Te.", "The gap in r²SCAN+rVV10 is typically 20 to 30% too narrow, by our tests."], "values": {"formation_energy_eV_per_atom": -0.521, "energy_above_hull_meV_per_atom": 13, "cohesive_energy_eV_per_atom": 3.15, "band_gap_eV": 1.31, "gap_is_direct": false, "least_direct_gap_eV": 1.32, "density_g_per_cm3": 4.5, "volume_Å3_per_atom": 36.62, "magnetic_order": "none", "formation_energy_with_spin_orbit_eV_per_atom": -0.515, "band_gap_with_spin_orbit_eV": 1.26, "least_direct_gap_with_spin_orbit_eV": 1.27, "dimensions_of_bonding": 3, "is_polar": false, "nearest_neighbours_Å": {"Si–Te": 2.46, "Rb–Te": 3.68}, "neighbours": {"Rb": "9 Te at 3.68 to 4.24 Å and 2 Si at 4.26 and 4.38 Å [1 more Te at 4.68 Å]", "Si": "4 Te at 2.46 to 2.57 Å [SiTe₄ tetrahedron, angles 95 to 118°]", "Te1": "1 Si at 2.54 Å, 1 Te at 2.93 Å (Si–Te–Te 91°) and 3 Rb (1 at 3.70, 1 at 3.75 and 1 at 4.04 Å)", "Te2": "2 Si at 2.56 and 2.57 Å (85° apart) and 3 Rb (1 at 3.70, 1 at 3.87 and 1 at 4.07 Å)", "Te3": "1 Si at 2.46 Å and 3 Rb (1 at 3.68, 1 at 3.74 and 1 at 4.24 Å)"}, "shortest_distances_of_other_pairs_Å": {"Si–Si": 3.47}, "lowest_mixture_of_other_formulas": [{"formula": "Rb2Si2Te5", "space_group": "C2/c", "share_of_atoms": 0.9, "formation_energy_eV_per_atom": -0.585, "structure_is_by_analogy": true}, {"formula": "Te", "share_of_atoms": 0.1}], "energy_above_that_mixture_meV_per_atom": 6}, "structure": {"cell": {"a": 7.273, "b": 7.912, "c": 7.704, "alpha": 104.04, "beta": 101.67, "gamma": 114.87}, "sites": [["Rb", "2i", 0.223, 0.3283, 0.1985], ["Si", "2i", 0.1473, 0.8841, 0.4422], ["Te", "2i", 0.2149, 0.6705, 0.6164], ["Te", "2i", 0.2543, 0.2204, 0.6909], ["Te", "2i", 0.2976, 0.8853, 0.1835]], "relaxed_in": "r²SCAN+rVV10", "before_relaxation": {"source": "a calculated one from the Alexandria database", "space_group": "P-1", "cell": {"a": 7.388, "b": 7.996, "c": 8.107, "alpha": 104.52, "beta": 102.61, "gamma": 113.98}, "sites": [["Rb", "2i", 0.2121, 0.3313, 0.1939], ["Si", "2i", 0.1469, 0.8859, 0.4458], ["Te", "2i", 0.2159, 0.6702, 0.6098], ["Te", "2i", 0.252, 0.2188, 0.6906], ["Te", "2i", 0.3043, 0.8963, 0.2042]]}}, "notes_on_the_results": {"notes": ["Through its 4 Te, Si shares an edge with 1 Si. That count leaves out Rb.", "The crystal lies 13 meV per atom above another structure of this formula, one built by analogy with a form of CsSiTe₃, in space group Cc. That structure has a formation energy of −0.534 eV per atom and 37.1 Å³ per atom, and is listed with 20 atoms in its primitive cell. On its own mesh of k-points, that structure's gap is 1.5 eV in r²SCAN+rVV10.", "No moments survive from a start with parallel spins.", "The band gap is indirect, from the zone-boundary point k = (0, 0, 0.5) to a point near k = (0.07, −0.09, 0.38). At their nearest, the two edges' k-points lie 0.13 Å⁻¹ apart. The least direct gap lies at the zone-boundary point k = (0, 0, 0.5). Here k is in the reciprocal axes of the conventional cell."], "on_the_method": {"known_error": "On compounds with a large volume per atom in our tests, it missed measured formation enthalpies by 0.06 eV per atom and volumes by 1.7% on average. Its competing phases and elements may have used any of our builds. Put on one zero, their energies agreed within 0.13 meV per atom in nine of ten, but about one magnetic run in fifty ended in another state."}}, "run_times": {"relaxation_and_ground_state": ["The learned potential PET-MAD, first guess at the structure, which DFT may not use (10 atoms): 14 s on 4 vCPUs (Intel Xeon).", "r²SCAN+rVV10 single point (10 atoms, 3×3×3 k-mesh, spin-polarised): 10 s on 16 vCPUs (Intel Xeon).", "r²SCAN+rVV10 single point (10 atoms, 18 k-points): 11 s on 4 vCPUs (Intel Xeon).", "r²SCAN+rVV10 relaxation, 2 runs (10 atoms): 17 s (3×3×3 k-mesh, 11 steps) and 25 s (120 k-points, 5 steps) on 16 vCPUs (Intel Xeon).", "r²SCAN+rVV10 single point with band energies, 3 runs (10 atoms, 36 k-points): from 7 s (bands at 30 k-points) to 17 s (bands at 86 k-points) on 16 vCPUs (Intel Xeon), summing to 37 s.", "r²SCAN+rVV10+SOC single point with band energies (10 atoms, 18 k-points, bands at 14 k-points): 23 s on 16 vCPUs (Intel Xeon).", "Together these used 32 vCPU-minutes."]}}